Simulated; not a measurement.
{"formula": "CaGa2S4", "space_group": "Fddd", "property": "point defect", "of": {"defect": "S vacancy", "site": ["S", "32h", 0.0015, 0.2502, 0.6653]}, "method": {"name": "HSE06 supercell at one k-point, with the atoms held where r²SCAN left them after a search in PBEsol, and corrected for its size", "program": "VASP 6.6.1, with our DFT code for the band gap and the permittivities, and pydefect 0.10.1 for the correction", "known_error": "Seven anion vacancies' levels were 0.5 eV from measured ones on average."}, "notes": ["Only the nearest neighbours are listed, so longer bonds may be left out.", "The remaining notes are on the crystal's structure and ground state.", "The gap in r²SCAN is typically 20 to 30% too narrow, by our tests."], "caution": "Some of these results are doubtful; see the notes after them.", "values": {"host_band_gap_eV": 3.95, "stable_charges": [2, 0, -1, -2], "further_charges_may_be_stable": true, "transition_levels": [{"charges": "+2/0", "above_valence_band_eV": 1.77, "below_conduction_band_eV": 2.18}, {"charges": "0/-1", "above_valence_band_eV": 3.15, "below_conduction_band_eV": 0.8}, {"charges": "-1/-2", "above_valence_band_eV": 3.26, "below_conduction_band_eV": 0.69}]}, "structure": {"origin_choice": 2, "cell": {"a": 12.15, "b": 20.129, "c": 20.23}, "sites": [["Ca", "8a", 0.125, 0.125, 0.125], ["Ca", "8b", 0.125, 0.125, 0.625], ["Ca", "16g", 0.125, 0.125, 0.3728], ["Ga", "32h", 0.0861, 0.3043, 0.2498], ["Ga", "32h", 0.1243, 0.2617, 0.7507], ["S", "32h", 0.0008, 0.3439, 0.4986], ["S", "32h", 0.0015, 0.2502, 0.6653], ["S", "32h", 0.0014, 0.0002, 0.9147], ["S", "32h", 0.0158, 0.0814, 0.7512]], "relaxed_in": "r²SCAN", "starting_structure": "a calculated one from the Materials Project"}, "ground_state": {"method": "r²SCAN", "program": "our DFT code", "energy_above_hull_meV_per_atom": 0, "magnetic_order": "none"}, "notes_on_the_results": {"notes": ["Charges from +2 to −2 were calculated, in a supercell of 56 atoms whose images lie 11.8 Å apart. There, at one mean-value k-point, away from Γ, VASP relaxed 16 defect structures with PBEsol, and then, with r²SCAN, the best at each charge that the defect held. A relaxation stops, often at its first step in the second functional, once it is predicted to gain under 4 meV more in the first or 8 meV in the second, and that gain is counted. One that runs out of steps may have up to 50 meV left. The size correction (after Kumagai and Oba) uses a static permittivity of 8.9 to 11.3 by axis. Of three sites it is on the one that is lowest at a charge of +2, by 0.34 and 0.51 eV in PBEsol. Its other charges were started only there, and on another site its levels may differ. Of the four sites that S has, only three were calculated.", "VASP then ran HSE06 on five of the defect's structures and on the perfect cell, with the atoms held. Those are the states that were stable in r²SCAN or might become so, and the hybrid hasn't tested any other charge. The valence-band top is the perfect cell's highest level, moved by r²SCAN's step from its k-point to the true top, and the gap of 4.0 eV is HSE06's by our DFT code.", "As the Fermi level rises through the gap, the defect's charge seems to go from +2 to 0, then −1, then −2. (+2/0) lies 1.77 eV above the valence-band top and 2.18 eV below the conduction-band bottom. It takes more than one electron at once (negative U), and there the charge +1 lies 0.40 eV higher. (0/−1) lies 3.15 eV above the valence-band top and 0.80 eV below the conduction-band bottom. (−1/−2) lies 3.26 eV above the valence-band top and 0.69 eV below the conduction-band bottom.", "Counting from the valence-band top, the study from r²SCAN's energies, in the same gap, has (+2/0) at 1.67 eV; (0/−1) at 3.03 eV; (−1/−2) at 3.24 eV.", "At a charge of +2, one Ga atom nearby moves 1.0 Å away from the site, and then has 4 S at 2.18 to 2.61 Å, while one other Ga atom moves 1.0 Å away from the site. At a charge of 0, its 2 nearest Ga (at first 2.30 Å away) move about 0.25 Å inwards. At a charge of −1, with one unpaired electron and 61% of the atoms' spin on two Ga, its 2 nearest Ga (at first 2.30 Å away) move about 0.4 Å inwards. At a charge of −2, its 2 nearest Ga (at first 2.30 Å away) move about 0.55 Å inwards.", "The study in r²SCAN has these doubts, which the hybrid hasn't tested. With the Fermi level at the conduction-band bottom, Ga on S's site and a distant vacancy of Ga together cost 1.4 eV less, so there this vacancy may turn into such a pair. A separate search, for the crystal's doping limits, found this defect lower, with a formation energy at the valence-band top of 4.67 eV at a charge of −1 and 7.87 eV at −2, though perhaps on another site. So a stable charge or a level may be missing or wrong here.", "The charge −1 is stable by only 0.05 eV, which is within this method's error, so it may not be stable at all. HSE06 often makes so wide a gap too narrow, by a few tenths of an eV or, in the widest, by over 2 eV, so levels may lie further from one edge or both than is given, and one just inside the true gap may be missed."]}, "run_times": {"this_property": ["Our DFT code, r²SCAN single point (56 atoms, 2×2×2 k-mesh): 32 s on 4 vCPUs (AMD EPYC).", "Our DFT code, HSE06 single point with band energies (56 atoms, 4 k-points, bands at 4 k-points): 9.2 min on 32 vCPUs (AMD EPYC).", "Our DFT code, r²SCAN single point with band energies (56 atoms, 3×3×3 k-mesh, bands at 4 k-points): 23 s on 16 vCPUs (AMD EPYC).", "Our DFT code, r²SCAN DFPT Γ-point phonons, permittivity and Born charges with their ground state (56 atoms, 2×2×2 k-mesh, further k-points of its own for the field's response): 4.0 min on 16 vCPUs (AMD EPYC).", "pydefect, finite-size charge corrections, 20 runs: 2 to 4 s each on 4 vCPUs, summing to 46 s.", "Its runs, timed or not, include those on the perfect crystal, and the semilocal search for the defect's structures."]}}